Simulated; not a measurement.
{"formula": "NaLiMnCl4", "space_group": "Imma", "property": "relaxed structure and formation energy", "method": {"name": "r²SCAN+U (U = 1.7 eV on Mn)", "program": "dft", "known_error": "On oxides and halides with a U in our tests, it missed measured formation enthalpies by 0.03 eV per atom and volumes by 1% on average. Its competing phases and elements may have used any of our builds. Put on one zero, their energies agreed within 0.13 meV per atom in nine of ten, but about one magnetic run in fifty ended in another state."}, "notes": ["A learned potential took the relaxation's first steps, and DFT finished it. No distortion of lower symmetry was looked for, except any that an order of spins or orbitals brings, so the crystal may be unstable against one.", "The hull is built from a list of measured and predicted phases of these elements, in the same method. Most of those were relaxed by a learned potential and then loosely by DFT, which in a few left the potential's cell as it was.", "The energies of the metals with a U, and of O₂, F₂ and Cl₂, each have a shift that is fitted to measured formation enthalpies.", "A label such as Cl1 counts that element's sites, in the structure's order.", "The formation energy is relative to bcc Na, bcc Li, Mn's fitted energy and Cl₂'s fitted energy.", "Our list of phases has no other structure of this formula, so none was compared.", "Its gap is called direct or indirect in the zone of the magnetic cell, which is twice as large as the crystal's primitive cell and folds its bands.", "In our tests on five chlorides and bromides, the gap in r²SCAN with a U was up to 1.5 eV too narrow.", "r²SCAN+U can choose the wrong magnetic order, or give one to a crystal that really has none."], "structure": {"cell": {"a": 7.601, "b": 7.638, "c": 10.832}, "sites": [["Na", "4c", 0.25, 0.25, 0.25], ["Li", "4e", 0, 0.25, 0.6396], ["Mn", "4a", 0, 0, 0], ["Cl", "8h", 0, 0.0007, 0.7689], ["Cl", "8i", 0.2338, 0.25, 0.9963]], "relaxed_in": "r²SCAN+U (U = 1.7 eV on Mn)", "before_relaxation": {"source": "a calculated one from the Alexandria database", "space_group": "Imma", "cell": {"a": 7.668, "b": 7.687, "c": 10.932}, "sites": [["Na", "4c", 0.25, 0.25, 0.25], ["Li", "4e", 0, 0.25, 0.6406], ["Mn", "4a", 0, 0, 0], ["Cl", "8h", 0, 0.0016, 0.7724], ["Cl", "8i", 0.2325, 0.25, 0.9955]]}}, "values": {"formation_energy_eV_per_atom": -1.877, "energy_above_hull_meV_per_atom": 15, "band_gap_eV": 4.41, "gap_is_direct": false, "least_direct_gap_eV": 4.47, "density_g_per_cm3": 2.39, "volume_Å3_per_atom": 22.46, "magnetic_order": "antiferromagnetic", "kind_of_order_is_decided_in_this_method": true, "net_moment_μB_per_formula_unit": 0.0, "dimensions_of_bonding": 3, "is_polar": false, "nearest_neighbours_Å": {"Li–Cl": 2.36, "Mn–Cl": 2.5, "Na–Cl": 2.71}, "neighbours": {"Na": "6 Cl (4 at 2.71 and 2 at 2.75 Å) [NaCl₆ octahedron, angles 84 to 96°]", "Li": "4 Cl (2 at 2.36 and 2 at 2.50 Å) [LiCl₄ tetrahedron]", "Mn": "6 Cl (2 at 2.50 and 4 at 2.61 Å) [MnCl₆ octahedron, angles 86 to 94°]", "Cl1": "1 Li at 2.36 Å, 1 Mn at 2.50 Å and 2 Na at 2.71 Å", "Cl2": "1 Li at 2.50 Å, 2 Mn at 2.61 Å and 1 Na at 2.75 Å"}, "shortest_distances_of_other_pairs_Å": {"Na–Na": 3.8, "Mn–Mn": 3.82, "Na–Mn": 3.82}, "lowest_mixture_of_other_formulas": [{"formula": "Li2MnCl4", "space_group": "Imma", "share_of_atoms": 0.5, "formation_energy_eV_per_atom": -1.883, "structure_is_from": "the Materials Project"}, {"formula": "Na2MnCl4", "space_group": "Cmmm", "share_of_atoms": 0.5, "formation_energy_eV_per_atom": -1.901, "structure_is_from": "Alexandria"}], "energy_above_that_mixture_meV_per_atom": 15}, "notes_on_the_results": {"notes": ["Through its 6 Cl, Na shares edges with 2 Na and 4 Mn, and corners with 6 Li. Through its 4 Cl, Li shares corners with 6 Na and 6 Mn. Through its 6 Cl, Mn shares edges with 4 Na and 2 Mn, and corners with 6 Li.", "The Na₂MnCl₄ in the mixture lies 8 meV per atom below a measured form, which is in space group Pbam (COD 2106200).", "Occupations of the d shells' natural orbitals, out of 1 for each spin, with U = 1.7 eV on Mn: Mn, majority 1.00 × 4, 0.99 and minority 0.10, 0.08, 0.02 × 3."]}, "run_times": {"relaxation_and_ground_state": ["The learned potential PET-OMat, first guess at the structure, which DFT may not use (14 atoms): 8 s on 4 vCPUs (AMD EPYC).", "r²SCAN+U single point, 6 runs (spin-polarised): from 5 s (14 atoms, 3×3×3 k-mesh, light settings) to 20 s (28 atoms, 16 k-points, light settings) on 4 vCPUs, summing to 61 s.", "r²SCAN+U single point, 6 runs (spin-polarised): from 5 s (28 atoms, 16 k-points, light settings) to 16 s (14 atoms, 5×5×5 k-mesh) on 16 vCPUs, summing to 66 s.", "r²SCAN+U relaxation (14 atoms, 3×3×3 k-mesh, spin-polarised, 5 steps): 11 s on 16 vCPUs (Intel Xeon).", "r²SCAN+U single point with band energies, 2 runs (28 atoms, 64 k-points, spin-polarised): 32 s (bands at 26 k-points) and 91 s (bands at 42 k-points) on 16 vCPUs (Intel Xeon).", "Together these used 58 vCPU-minutes."]}}